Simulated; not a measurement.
{"formula": "TiFe4Si3", "space_group": "P4/mmm", "property": "Seebeck coefficient against doping and temperature", "of": {"carriers": "holes"}, "method": {"name": "Boltzmann equation at a constant relaxation time, on r²SCAN's bands with spin–orbit coupling", "program": "The DFT code and BoltzTraP2 26.3.1", "known_error": "In our tests on six undoped semimetals at 300 K, it had the wrong sign in four, and missed the measured coefficients by 9 to 177 μV/K. In later tests with the DFT code on ScAs and WSi₂, whose bands overlap by over 1 eV, it had the right signs, and missed their small coefficients by up to 7 μV/K. In our tests on 18 doped crystals with gaps under 1 eV in r²SCAN, it missed 76 measured coefficients by 24 μV/K in the median, and nine in ten by under 100."}, "notes": ["BoltzTraP2 interpolated the bands from 318 k-points that symmetry leaves distinct, and misses further points near the edges by about 1 meV.", "In an intermetallic compound of a transition metal, HSE06 can make the gap far too wide.", "The undoped values hang on the gap, and the coefficient above all on the assumption that electrons and holes have the same relaxation time.", "Each mass is that of one parabolic band with as many holes and the same conductivity or Seebeck coefficient. Those are of the holes alone, and count the undoped crystal's own among them.", "The values without an axis are for grains of all orientations side by side.", "While one sign of carrier conducts, the coefficient depends on how the relaxation time changes with energy, and not on its length. The second set of values has scattering in proportion to the density of states, which in doped crystals missed measurements by more, nearly always falling short, and sometimes had the wrong sign.", "Doping only moves the Fermi level in the static crystal's bands, which is crude at 10²¹ per cm³. Phonon drag and polarons are left out, and whether the crystal can be so doped or so heated isn't calculated.", "The remaining notes are on the crystal's structure and ground state.", "In an intermetallic compound, boride, carbide or silicide of a transition metal, the gap in r²SCAN can be too wide as well as too narrow."], "caution": "Some of these results are doubtful; see the notes after them.", "values": {"net_doping_per_cm3": [1e+18, 1e+19, 1e+20, 1e+21], "seebeck_coefficient_microvolt_per_K": {"300 K": [223, 222, 111, 32], "600 K": [154, 161, 169, 64], "900 K": [129, 131, 142, 91]}, "seebeck_coefficient_with_scattering_by_density_of_states_microvolt_per_K": {"300 K": [190, 131, 37, 14], "600 K": [131, 126, 89, 30], "900 K": [116, 115, 104, 44]}, "seebeck_coefficient_by_axis_microvolt_per_K": {"a": {"300 K": [240, 226, 114, 32], "600 K": [177, 182, 176, 64], "900 K": [151, 152, 157, 90]}, "c": {"300 K": [110, 191, 88, 32], "600 K": [-26, -5, 92, 72], "900 K": [-68, -63, -12, 105]}}, "conductivity_over_relaxation_time_1e18_per_ohm_m_s": {"300 K": [0.4, 0.97, 8.2, 58], "600 K": [4.4, 4.7, 8.8, 56], "900 K": [13, 13, 15, 54]}, "conductivity_over_relaxation_time_by_axis_1e18_per_ohm_m_s": {"a": {"300 K": [0.52, 1.3, 11, 84], "600 K": [5.8, 6.2, 12, 80], "900 K": [17, 18, 21, 76]}, "c": {"300 K": [0.16, 0.35, 2.4, 7.4], "600 K": [1.5, 1.6, 2.3, 8.3], "900 K": [3.8, 3.8, 3.9, 9.0]}}, "undoped_seebeck_coefficient_microvolt_per_K": {"300 K": 214, "600 K": 153, "900 K": 129}, "undoped_seebeck_coefficient_with_scattering_by_density_of_states_microvolt_per_K": {"300 K": 199, "600 K": 132, "900 K": 116}, "undoped_seebeck_coefficient_by_axis_microvolt_per_K": {"a": {"300 K": 235, "600 K": 177, "900 K": 151}, "c": {"300 K": 84, "600 K": -28, "900 K": -69}}, "undoped_conductivity_over_relaxation_time_1e18_per_ohm_m_s": {"300 K": 0.36, "600 K": 4.4, "900 K": 13}, "undoped_conductivity_over_relaxation_time_by_axis_1e18_per_ohm_m_s": {"a": {"300 K": 0.46, "600 K": 5.8, "900 K": 17}, "c": {"300 K": 0.15, "600 K": 1.5, "900 K": 3.8}}, "undoped_carriers_of_each_sign_per_cm3": {"300 K": 3.6e+18, "600 K": 5e+19, "900 K": 1.7e+20}, "fermi_level_below_the_valence_band_top_eV": {"300 K": [-0.01, 0.03, 0.13, 0.35], "600 K": [0.04, 0.05, 0.1, 0.34], "900 K": [0.09, 0.09, 0.12, 0.33]}, "conductivity_mass_in_electron_masses": {"300 K": [0.31, 0.32, 0.34, 0.48], "600 K": [0.36, 0.37, 0.38, 0.5], "900 K": [0.43, 0.43, 0.43, 0.53]}, "seebeck_mass_in_electron_masses": {"300 K": [0.58, 0.62, 0.88, 1.1], "600 K": [0.92, 0.92, 0.99, 1.1], "900 K": [1.1, 1.1, 1.1, 1.1]}, "highest_power_factor_over_relaxation_time_1e10_W_per_m_K2_s": {"300 K": 12, "600 K": 33, "900 K": 49}, "doping_at_that_power_factor_per_cm3": {"300 K": 3e+20, "600 K": 3e+20, "900 K": 6e+20}, "seebeck_coefficient_at_that_power_factor_microvolt_per_K": {"300 K": 79, "600 K": 120, "900 K": 119}, "with_a_coefficient_of_at_least_100_microvolt_per_K": {"highest_power_factor_over_relaxation_time_1e10_W_per_m_K2_s": {"300 K": 11}, "doping_at_that_power_factor_per_cm3": {"300 K": 1e+20}, "seebeck_coefficient_at_that_power_factor_microvolt_per_K": {"300 K": 100}}, "gap_of_these_bands_eV": 0.15}, "structure": {"cell": {"a": 3.924, "c": 5.552}, "sites": [["Ti", "1a", 0, 0, 0], ["Fe", "4i", 0, 0.5, 0.2594], ["Si", "1b", 0, 0, 0.5], ["Si", "1c", 0.5, 0.5, 0], ["Si", "1d", 0.5, 0.5, 0.5]], "relaxed_in": "r²SCAN", "starting_structure": "a guess, made by putting other elements into another crystal's structure, and relaxing or resizing it with learned potentials"}, "ground_state": {"method": "r²SCAN", "program": "dft", "energy_above_hull_meV_per_atom": 0, "magnetic_order": "none"}, "notes_on_the_results": {"notes": ["The undoped crystal's own electrons and holes change the coefficient by 10 μV/K or more up to 10¹⁹ per cm³ at 300 K, up to 10²⁰ at 600 K and up to 10²⁰ at 900 K, and the second set's often at heavier doping and lower temperature too. Those values hang on the gap, and on giving electrons and holes the same relaxation time. HSE06 gives these bands a gap of 1.10 eV.", "The bands have a gap of 0.15 eV, against a gap of 0.17 eV without spin–orbit coupling. A narrow gap or an overlap can change much with the method, and these results with it.", "Within 0.3 eV of their top, the valence bands have maxima at Z (one valley), at Z (one valley, 0.04 eV lower), at Γ (one valley, 0.11 eV lower) and at Γ (one valley, 0.14 eV lower). Valleys with a barrier of under 15 meV between them count as one.", "The highest power factor is sought among the dopings of 10¹⁷ to 10²¹ per cm³ that give the coefficient the carriers' own sign, and leave the Fermi level within 0.5 eV of the gap. At 300 K its coefficient is under 100 μV/K in size, so the carriers' own conduction of heat would leave a poor thermoelectric."]}, "run_times": {"this_property": ["r²SCAN+SOC single point with band energies, 4 runs (8 atoms, 216 k-points): from 9 s (bands at 60 k-points) to 12 s (bands at 34 k-points) on 16 vCPUs (AMD EPYC), summing to 42 s.", "BoltzTraP2, band interpolation and Boltzmann transport (8 atoms, 13 bands, 318 irreducible k-points): 28 s on 4 vCPUs (Intel Xeon).", "BoltzTraP2, band interpolation and search for valleys (8 atoms, 13 bands, 318 irreducible k-points): 24 s on 4 vCPUs (Intel Xeon).", "Together these used 15 vCPU-minutes."]}}